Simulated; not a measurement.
{"formula": "BiFeO3", "space_group": "R3c", "property": "the elastic constants, and the bulk, shear and Young's moduli", "method": {"name": "small strains, starting from the crystal as relaxed in rev-vdW-DF2", "program": "VASP 6.6.1", "run_in": "rev-vdW-DF2", "as_run": ["VASP strained the relaxed crystal, in rev-vdW-DF2."], "by_quantity": ["bulk modulus: rev-vdW-DF2, Hill's mean"], "in_general": "The cell is strained slightly along each independent direction, its atoms are relaxed, and the elastic constants are read from the stresses, in the ground state's own method and magnetic order. The moduli are Hill's means for a dense polycrystal at 0 K. They say how a perfect crystal gives at first, and nothing of when it yields or breaks. Our DFT code, VASP or ABINIT gives the forces and stresses, and our own scripts fit the constants to them. Outside our DFT code they also relax the atoms, and they correct VASP's stress for its cutoff."}, "notes": ["VASP strained the relaxed crystal, in rev-vdW-DF2."], "caution": "Some of these results are doubtful; see the notes after them.", "values": {"bulk_modulus_in_GPa": 111, "shear_modulus_in_GPa": 37, "Young's_modulus_in_GPa": 101}, "structure": {"cell": {"a": 5.586, "c": 13.761}, "sites": [["Bi", "6a", 0, 0, 0], ["Fe", "6a", 0, 0, 0.2269], ["O", "18b", 0.102, 0.3503, 0.29]], "relaxed_in": "rev-vdW-DF2", "starting_structure": "a measured one from the Crystallography Open Database"}, "notes_on_the_results": {"notes": ["Elastic constants in GPa (atoms relaxed under strains of about 1%, x along a and y in the plane of a and b): C₁₁ = 217, C₁₂ = 128, C₁₃ = 56.5, C₃₃ = 141, C₄₄ = 35.6, C₁₄ = 23.1.", "A polycrystal, by Hill's mean: bulk modulus 111 GPa, shear modulus 37.5 GPa, Young's modulus 101 GPa, Poisson's ratio 0.35. The crystal is so anisotropic that the mean is only a rough guide, since Reuss's and Voigt's bounds put the shear modulus between 29.6 and 45.4 GPa."]}, "run_times": {"this_calculation": ["The learned potential PET-OMat, finite-difference Hessian to precondition DFT's relaxation, 5 runs (10 atoms): 13 to 19 s each on 4 vCPUs (AMD EPYC), summing to 82 s.", "VASP, rev-vdW-DF2 relaxation in a fixed cell for the elastic constants, 5 runs (10 atoms, 432 k-points, spin-polarised): from 5.1 min (2 steps) to 18 min (4 steps) on 16 vCPUs, summing to 64 min.", "Together these used 17 vCPU-hours."]}}